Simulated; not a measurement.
{"formula": "La2Ag4ZnGa3", "space_group": "P-4m2", "property": "optical response and colour of a metal", "method": {"name": "r²SCAN", "program": "dft", "known_error": "In our tests on 21 metals, its reflectance near 633 nm missed the measured one by 4 percentage points in the median, but by 19 to 28 in copper, TiN and AuAl₂, and in an earlier test by 38 in VN."}, "notes": ["The spectrum is that of independent particles, without local fields or spin–orbit coupling. The free electrons' damping isn't calculated, but taken as 0.1 eV. The transitions between bands are smeared by 0.1 eV, and their lifetimes, which would smooth peaks and dips, are left out.", "A reflectance is a flat surface's at normal incidence, and the colour is that of its mirror reflection in daylight. They and ε are means over polarisations. The film is free-standing and has that mean ε, and the sunlight is AM1.5G. The sphere is far smaller than the wavelength, and a value for a range is a mean over photon energy.", "r²SCAN puts the filled d bands of Ag too high, so any transitions from them begin too low, in a true metal by some tenths of an eV. r²SCAN misplaces the f levels of La, so the transitions from or to them are unreliable.", "The lowest plasmon is taken as the first energy at which ε₁ rises through zero with an ε₂ under 2, or under 5 if that zero is sharp. The strongest peak of energy loss can lie far higher. Over 8 eV ε₁ often grazes zero, so the plasmon can be many eV wide, and another zero could have counted. Its energy hasn't been tested against measurement."], "values": {"unscreened_plasma_energy_of_free_electrons_eV": 4.28, "least_unscreened_plasma_energy_over_polarisations_eV": 3.64, "polarisation_of_plasmon_and_onset": "across c", "lowest_plasmon_eV": 11.62, "interband_onset_eV": null, "reflectance_percent": {"450 nm": 46, "550 nm": 59, "633 nm": 62, "650 nm": 63}, "permittivity_at_633_nm": {"ε1": -7.9, "ε2": 14}, "interband_ε2": {"0.5 eV": 92, "0.75 eV": 42, "1 eV": 29, "1.25 eV": 21, "1.5 eV": 17, "2 eV": 13, "3 eV": 7.7, "5 eV": 6.5}, "plasmonic_quality_−ε1/ε2_at_633_nm": 0.57, "colour_CIELAB": {"L*": 81, "a*": -3, "b*": 11, "C*": 11}, "sunlight_absorbed_by_an_opaque_piece_percent": 35, "daylight_through_a_10_nm_film_percent": 34, "width_of_hyperbolic_range_eV": 0.0, "absorption_of_a_small_sphere_in_water_um2_per_um3": {"400 to 700 nm": 27, "700 to 1350 nm": 5.3}, "mean_interband_ε2_from_800_to_2500_nm": 34}, "structure": {"cell": {"a": 4.479, "c": 10.518}, "sites": [["La", "2g", 0, 0.5, 0.2505], ["Ag", "1a", 0, 0, 0], ["Ag", "1b", 0.5, 0.5, 0], ["Ag", "2g", 0, 0.5, 0.6263], ["Zn", "1c", 0.5, 0.5, 0.5], ["Ga", "1d", 0, 0, 0.5], ["Ga", "2g", 0, 0.5, 0.8668]], "relaxed_in": "r²SCAN", "starting_structure": "a calculated one from the Alexandria database"}, "ground_state": {"method": "r²SCAN", "program": "dft", "energy_above_hull_meV_per_atom": 69, "magnetic_order": "none"}, "notes_on_the_results": {"notes": ["The free electrons' plasma energy is 4.28 eV (4.6 across c and 3.6 along c). The plasmon is given for light polarised across c, where the crystal conducts best. That polarisation's ε₁ first rises through zero at 3.34 eV, but with an ε₂ of 7.0 that is too damped to count as a plasmon. The lowest zero that is sharp, or has little loss, is the plasmon at 11.62 eV.", "Up to 8 eV, the mean ε₂ of the transitions between bands has a local peak of 9.4 at 3.9 eV. For light polarised across c, the ε₂ of the transitions between bands is already over 1 at 0.3 eV, the lowest energy that is looked at, so no onset is given. A clear window, in which it stays under 1 just above the plasmon, is looked for only where the plasmon lies under 5 eV.", "At 633 nm, depending on the polarisation, it reflects 63% across c and 59% along c, a contrast of 5 points by the unrounded values.", "Between 0.5 and 5 eV, a small sphere of it in water absorbs with its most prominent peak at 2.76 eV, where its cross-section for each volume is 44 μm² per μm³ and ε is −3.0 + 6.2i for the polarisation that absorbs most. By 5 eV that cross-section has risen further, to 71. The sphere's plasmon needs ε₁ near −3.5 and a small ε₂.", "From 4.73 eV to 4.95 eV, ε₁ is negative for one polarisation and positive for another, and that is the widest of several such stretches. But to count as hyperbolic it has to be larger in size than ε₂ in both, and no such range is 0.05 eV wide. Within that stretch it comes nearest at 4.84 eV, where ε is −1.9 + 5.9i across c and 0.38 + 6.9i along c."]}, "run_times": {"this_property": ["r²SCAN single point with independent-particle optics (10 atoms, 294 k-points, 147-point k-mesh for the optics, 163 bands, k·p interpolation between the k-points): 90 s on 4 vCPUs (AMD EPYC)."]}}